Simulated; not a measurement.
{"formula": "ZrSeI", "space_group": "Pmmn", "property": "orbital make-up of the electronic states", "method": {"name": "r²SCAN+rVV10, with Löwdin's projections of the states", "program": "our DFT code", "known_error": "In our tests on 61 crystals, our DFT code and VASP agreed within 0.05 eV on a centre and 1 point on a share nine times in ten, but another choice of orbitals often changes a share by 10 to 60% of itself, and typically moves a centre by 0.1 eV, or by 0.3 for an early metal's d and 0.7 for a metal's p."}, "notes": ["Our DFT code projects the states on free atoms' orbitals, made orthogonal by Löwdin's method, and our own script averages over energy, so counts and shares are approximate.", "A shell's centre is the mean energy of the middle 80% of its filled states, over all its element's atoms, and its marks are the means around their 10% and 90% points. Its count includes its share of the bonds, so a formally empty shell has one too.", "Energies are from the Fermi level, and states are counted down to −17 eV. A shell may have gaps between its marks, so its centre is a mean and needn't be a level. Weight in a distant band can pull a mark far out, and the centre too.", "Densities of states are of both spins, and are converged to about 5%, except beside narrow peaks and in dips. Those at the Fermi level are averaged over about 0.1 eV, so beside a steep edge they take in its tail.", "The rest of the states lies in shells that aren't named, such as most elements' outer s, or in no orbital, as between the atoms. Most metals' empty p shells aren't projected on, so their neighbours' counts and shares take in part of that weight.", "These states are calculated without spin–orbit coupling, which would split I 5p and Se 4p."], "structure": {"origin_choice": 2, "cell": {"a": 3.898, "b": 5.288, "c": 8.425}, "sites": [["Zr", "2a", 0.25, 0.25, 0.0949], ["Se", "2b", 0.25, 0.75, 0.1298], ["I", "2b", 0.25, 0.75, 0.6427]], "relaxed_in": "r²SCAN+rVV10", "starting_structure": "a calculated one from the Alexandria database"}, "values": {"filled_shells": {"Zr 4d": {"electrons_per_atom": 3.0, "centre_eV": null, "lower_mark_eV": null, "upper_mark_eV": -0.3}, "Se 4p": {"electrons_per_atom": 4.5, "centre_eV": -4.32, "lower_mark_eV": -5.7, "upper_mark_eV": -2.6}, "I 5p": {"electrons_per_atom": 5.2, "centre_eV": -3.33, "lower_mark_eV": -5.0, "upper_mark_eV": -2.1}}, "states_at_the_fermi_level_per_eV_per_atom": 0.38, "mean_states_per_eV_per_atom_in_ranges_from_the_fermi_level": {"−1.5 to 0 eV": 0.22, "−0.3 to 0 eV": 0.39, "0 to 0.3 eV": 0.42, "0 to 1.5 eV": 0.53}, "shares_at_the_fermi_level_percent": {"Zr 4d": 78, "Se 4p": 10, "I 5p": 7, "the rest": 4}, "states_at_the_fermi_level_per_eV_per_atom_of_its_element": {"Zr 4d": 0.9, "Se 4p": 0.12, "I 5p": 0.085}}, "ground_state": {"method": "r²SCAN+rVV10", "program": "our DFT code", "energy_above_hull_meV_per_atom": 7, "magnetic_order": "none"}, "notes_on_the_results": {"notes": ["Part of Zr 4d lies far down, among the s bands, which pull its lower mark down to −8.8 eV, and can pull its centre too, which comes out at −3.37 eV, so neither is given as a value.", "Within 1.5 eV of the Fermi level the density of states, per eV and atom and averaged over about 0.1 eV, is highest (0.72) at the upper end of that range. Unaveraged, it is under 0.002, as in a gap or a very light band, from about −1.47 to −1.22 eV."]}, "run_times": {"this_property": ["Our DFT code, r²SCAN+rVV10 single point with density of states (6 atoms, 315 k-points, 1,768-point k-mesh for the density of states): 35 s on 16 vCPUs (Intel Xeon)."]}}